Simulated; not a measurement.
{"material": "amorphous Al₆₅Si₃₅ oxynitride with 25% N", "nominal_atomic_percent": {"Al": 26.12, "N": 14.96, "O": 44.87, "Si": 14.06}, "how_its_cells_were_made": "The learned potential PET-MAD-S 1.6 cooled 6 melts of about 100 atoms (starting temperature 3500 to 4100 K) at 78 to 91 K/ps, with its pressure corrected to DFT's, to 45% of their starting temperature, and then to 300 K in a few ps. VASP, in r²SCAN+rVV10 without spin, then relaxed each glass's atoms and volume at 0 K. Springs kept the hot anions from pairing. So fast a quench leaves more disorder than a real glass has, and the composition may really crystallise or unmix.", "cells": 6, "density": {"method": "The volume that VASP's r²SCAN+rVV10 gave after the learned potential's quench.", "known_error": "It was 4% from the measured density (root mean square) in 45 oxide glasses and dense films.", "g_per_cm3": 2.97}, "thermal_conductivity": {"method": "Calculated by the harmonic theory of Allen and Feldman, in r²SCAN+rVV10 without spin, by our plane-wave PAW DFT code. That relaxed each cell's atoms again at its volume, to 0.003 eV/Å, and found its force constants by perturbation theory, at 500 eV and Γ. They were interpolated to 4×4×4 wavevectors, with the long-ranged forces of the Born charges. A mode's diffusivity sums its couplings to the others by the heat flux, and we gave that sum's delta function a Gaussian's standard deviation of 1.5 to 1.7 meV, which is four spacings of the lower half of the modes. The modes have Bose–Einstein statistics, and the structure is frozen at every temperature. Anharmonicity, the long free paths of sound waves, any electrons' heat and a film's interfaces are left out.", "known_error": "It usually reads low, and it failed its check on films. For about 55 bulk oxide glasses at room temperature, it gave a median 0.8 of the measured value, and 0.65 to 1.1 for eight in ten. About a quarter of those were measured as diffusivities, which we multiplied by our own heat capacities. For 19 oxide and nitride films the median was 0.8 too, but that range was 0.5 to 1.6, and it predicted the changes between one laboratory's films no better than assuming none. In–Zn and In–Ga–Zn oxides read 0.45 to 0.75, and no oxide of Hf or Zr could be checked. Other temperatures are nearly unchecked, and the cold values can be much lower still, as Si₃N₄'s was at 100 K.", "numerical_tests": "In tests on three to fourteen oxide cells each, other k-points, a higher cutoff or HSE06 moved the value at 300 K by under 2%. Twice the atoms moved Al₂O₃'s by 2%, and SiO₂'s by −1 ± 8%. VASP's force constants, with our own sum, agreed within 3% in two cells.", "cautions": ["Some of these results are doubtful; see the notes after them."], "at_300_k_w_per_m_k": 1.31, "its_standard_error_over_the_cells": 0.03, "by_cell_at_300_k_w_per_m_k": {"1": 1.35, "2": 1.32, "3": 1.29, "4": 1.22, "5": 1.4, "6": 1.3}, "thermal_diffusivity_at_300_k_mm2_per_s": 0.586, "by_temperature_w_per_m_k": {"100 K": 0.516, "150 K": 0.808, "200 K": 1.03, "250 K": 1.19, "300 K": 1.31, "400 K": 1.47, "500 K": 1.57, "600 K": 1.63}, "notes_on_the_results": {"cautions": ["In cell 2, some interpolated modes away from Γ are imaginary, and are left out.", "In cells 2 and 5, halving or doubling the Gaussian changes the value at 100 K by 14%."]}}, "minimum_thermal_conductivity": {"method": "Cahill and Pohl's formula, for comparison, with the speeds of sound from Voigt's averages of VASP's r²SCAN+rVV10 elastic constants. For those a learned potential proposed how the ions follow a strain.", "known_error": "For about 75 oxides and nitrides, the value at 300 K was a median 1.0 times the measured one, and 0.7 to 1.6 for eight in ten. Such cells' Young's moduli average about a fifth under the measured ones, so the speeds are probably a tenth low.", "longitudinal_and_transverse_speeds_km_per_s": [8.15, 4.54], "at_300_k_w_per_m_k": 1.4, "at_high_temperature_w_per_m_k": 1.9}, "thermodynamics": {"method": "Our harmonic sums over the same r²SCAN+rVV10 modes of our DFT code, at constant volume.", "known_error": "They weren't checked against measurements. They leave out anharmonicity, expansion, the glass transition and the configurational entropy.", "heat_capacity_j_per_g_k": {"100 K": 0.216, "150 K": 0.381, "200 K": 0.529, "250 K": 0.654, "300 K": 0.755, "400 K": 0.901, "500 K": 0.994, "600 K": 1.05}, "vibrational_entropy_at_300_k_j_per_k_and_mole_of_atoms": 12.6, "zero_point_energy_mev_per_atom": 97.8}, "vibrations": {"method": "Our sums over the same harmonic r²SCAN+rVV10 modes and Allen–Feldman diffusivities of our DFT code, with the cells pooled. A participation ratio is 1 where all atoms share a mode's energy equally.", "known_error": "They weren't checked against measurements. In four cells of various glasses, VASP's wavenumbers agreed within about 5 cm⁻¹ (root mean square). So small a cell describes the lowest band poorly, and overstates a localised mode's participation ratio.", "columns": ["per cent of the modes", "their mean diffusivity in mm²/s", "per cent of the conductivity at 300 K", "their mean participation ratio at Γ", "per cent of the infrared intensity at Γ, by the Born charges of every cell"], "by_wavenumber_per_cm": {"0 to 100": [2.3, 1.459, 9.1, 0.3, 0.3], "100 to 200": [10.1, 0.806, 21.6, 0.47, 1.4], "200 to 300": [13.6, 0.691, 23.1, 0.48, 3.1], "300 to 400": [14.0, 0.609, 18.9, 0.48, 6.4], "400 to 500": [11.8, 0.512, 11.6, 0.48, 9.2], "500 to 600": [10.4, 0.406, 6.8, 0.42, 9.9], "600 to 700": [9.5, 0.31, 3.8, 0.35, 15.4], "700 to 800": [8.8, 0.265, 2.5, 0.29, 15.2], "800 to 900": [6.8, 0.225, 1.3, 0.19, 14.7], "900 to 1000": [5.7, 0.207, 0.7, 0.14, 10.9], "1000 to 1100": [4.6, 0.198, 0.4, 0.1, 8.2], "1100 to 1200": [2.2, 0.198, 0.2, 0.06, 4.6], "1200 to 1300": [0.2, 0.081, 0.0, 0.03, 0.7]}}, "dielectric_response": {"method": "Perturbation theory in r²SCAN+rVV10 by our DFT code, on a shifted 2×2×2 mesh, with the ions' part from the harmonic modes at Γ. One soft mode can dominate that part in a cell, so these are medians over every cell.", "known_error": "These weren't themselves checked against measurements. In 356 oxide cells both constants were a median 2% above those of a method in VASP, whose static constant erred by about 25% against measured oxides. That one was 1.6 to 1.8 times too high for five of nine films with much La or Zr, and only 0.4 to 0.6 of the four highest measured constants, those of Nb₂O₅, SrTa₂O₆, LaLuO₃ and a bismuth borate.", "electronic_dielectric_constant": 3.0, "static_dielectric_constant": 7.96, "mean_born_charges_e": {"Al": 2.78, "N": -2.16, "O": -1.87, "Si": 3.13}}, "run_times": ["r²SCAN+rVV10 relaxation, perturbation theory with a field and Allen–Feldman sums in our DFT code, 6 runs (97 to 102 atoms): 223 to 380 s each on 16 vCPUs (AMD EPYC)."]}